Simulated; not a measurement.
{"formula": "BaAu6Zn12", "space_group": "R-3m", "property": "plasma frequency and Fermi velocity", "method": {"name": "r²SCAN", "program": "The DFT code and BoltzTraP2 26.3.1", "known_error": "In our tests on 28 metals, its plasma frequencies missed the measured ones by 13% in the median and were mostly too high, most of all in the magnets Fe and FeSn, at 1.7 and 2.6 times the measured."}, "notes": ["BoltzTraP2 interpolated the bands from 10896 irreducible k-points. The sums over the Fermi surface are at 300 K, without spin–orbit coupling. The plasma frequency is Drude's, unscreened. All electrons are taken to have one mean free path λ, which isn't calculated. Correlations that make electrons heavier are left out."], "values": {"plasma_frequency_eV": 4.65, "rms_fermi_velocity_1e5_m_per_s": 7.47, "resistivity_times_mean_free_path_1e-16_ohm_m2": 18.0, "lowest_plasma_frequency_eV": 4.52, "highest_plasma_frequency_eV": 4.71, "resistivity_times_mean_free_path_along_best_axis_1e-16_ohm_m2": 17.6, "resistivity_times_mean_free_path_along_worst_axis_1e-16_ohm_m2": 18.8}, "structure": {"cell": {"a": 11.46, "c": 9.061}, "sites": [["Ba", "3a", 0, 0, 0], ["Au", "18h", 0.1398, 0.8602, 0.5861], ["Zn", "18g", 0.3887, 0, 0.5], ["Zn", "18h", 0.0955, 0.9045, 0.309]], "relaxed_in": "r²SCAN", "starting_structure": "a calculated one from the Alexandria database"}, "ground_state": {"method": "r²SCAN", "program": "dft", "energy_above_hull_meV_per_atom": 45, "magnetic_order": "none"}, "notes_on_the_results": {"notes": ["The plasma frequency is 4.71 eV in the ab plane and 4.52 along c, with a root mean square of 4.65. On their own k-mesh, these sums have 0.27 states per eV and atom at the Fermi level.", "The resistivity times λ is 17.6 × 10⁻¹⁶ Ω m² in the ab plane and 18.8 along c, with a harmonic mean of 18.0."]}, "run_times": {"this_property": ["r²SCAN single point with band energies, 27 runs (19 atoms, 175 k-points): from 19 s (bands at 34 k-points) to 5.8 min (bands at 990 k-points) on 16 vCPUs (Intel Xeon), summing to 75 min.", "BoltzTraP2, band interpolation and Boltzmann transport, 5 runs (19 atoms): from 4 s (6 bands, 34 irreducible k-points) to 17 s (6 bands, 1,335 irreducible k-points) on 4 vCPUs (AMD EPYC), summing to 47 s.", "BoltzTraP2, band interpolation and Boltzmann transport, 2 runs (19 atoms, 6 bands): 69 s (3,744 irreducible k-points) and 9.2 min (10,896 irreducible k-points) on 32 vCPUs (AMD EPYC).", "Together these used 26 vCPU-hours."]}}